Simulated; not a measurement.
{"formula": "AgAl5Se8", "space_group": "P-42m", "property": "phonon spectrum", "method": {"name": "harmonic phonons by finite displacements in r²SCAN+rVV10", "program": "The DFT code for the forces and phonopy 4.13 for the interpolation, with our own scripts for the force constants and sums", "known_error": "In our tests of r²SCAN on insulators without moments, the highest optical frequency at Γ, without any longitudinal shift, was typically 1.3% from the measured one (91 crystals) and the entropy at 298 K 1.2% (62), with nine in ten within about 6 and 4%, but one soft polar mode was 30% too low."}, "notes": ["The force constants are from frozen waves at 6 distinct wavevectors, on a superlattice that is at least 10 Å across.", "The LO–TO splitting is from Born charges and ε∞ found by perturbation theory with r²SCAN.", "The optical frequencies at Γ are without the shift of the longitudinal modes.", "The sums over the modes are given whether or not the crystal survives to each temperature, and leave out anharmonicity and thermal expansion.", "An instability between the calculated wavevectors could be missed, as could a weak one to a uniform strain.", "The Debye temperature is that of a Debye spectrum with the same mean frequency, and can lie far from the usual one, which rests on the sound waves.", "The dispersion's lines are in the reciprocal axes of the conventional cell, and run from Γ up to the wave that doubles the primitive cell. A point with * is interpolated, which is least sure for the lowest branches, and can make a real mode imaginary. At ζ = 0 the longitudinal modes have their shift for that direction.", "The remaining notes are on the crystal's structure and ground state.", "r²SCAN+rVV10 puts Cu's and Ag's filled d levels too high, so such a compound's gap is typically 0.6 to 1.1 eV too narrow, and can close."], "values": {"has_imaginary_modes": false, "highest_frequency_cm-1": 430, "optical_frequencies_at_gamma_cm-1": [41, 41, 63, 71, 71, 84, 95, 95, 102, 102, 102, 118, 124, 124, 132, 138, 153, 160, 160, 178, 188, 195, 205, 207, 274, 274, 306, 306, 329, 332, 342, 362, 362, 373, 373, 400, 400, 410, 429], "highest_longitudinal_frequency_at_gamma_cm-1": 430, "frequencies_at_zone_boundary_cm-1": {"Z": [20, 20, 39, 39, 41, 52, 68, 68, 81, 95, 95, 104, 104, 106, 114, 124, 124, 128, 148, 151, 160, 160, 182, 185, 197, 205, 206, 274, 274, 306, 306, 330, 331, 360, 362, 362, 376, 376, 398, 398, 429, 429], "M": [34, 34, 50, 55, 57, 57, 58, 74, 81, 86, 87, 87, 95, 95, 106, 120, 124, 141, 141, 144, 176, 184, 189, 189, 199, 206, 206, 279, 282, 296, 336, 347, 347, 356, 362, 362, 368, 368, 398, 398, 400, 410], "A": [35, 35, 55, 55, 56, 60, 60, 74, 81, 88, 88, 90, 93, 93, 105, 112, 125, 140, 140, 150, 172, 187, 192, 192, 199, 203, 203, 279, 282, 296, 336, 347, 347, 356, 362, 362, 368, 368, 398, 398, 399, 409], "X": [43, 47, 47, 58, 71, 77, 82, 84, 94, 106, 106, 106, 111, 112, 121, 127, 131, 134, 148, 155, 160, 162, 177, 179, 184, 187, 198, 288, 292, 300, 311, 325, 344, 344, 362, 365, 377, 384, 385, 387, 396, 411], "R": [46, 46, 48, 56, 70, 74, 83, 84, 97, 104, 106, 108, 111, 116, 120, 125, 132, 134, 145, 153, 162, 163, 176, 182, 182, 185, 199, 288, 293, 299, 311, 324, 344, 346, 362, 366, 377, 379, 386, 395, 399, 403]}, "dispersion_cm-1": {"(ζ, 0, 0)": {"ζ = 0": [0, 0, 0, 41, 41, 63, 71, 71, 84, 95, 96, 102, 102, 102, 118, 125, 125, 132, 138, 153, 160, 162, 178, 188, 195, 205, 207, 274, 288, 306, 308, 329, 332, 342, 362, 373, 373, 392, 400, 410, 412, 429], "ζ = 1/4*": [30, 37, 43, 58, 59, 60, 81, 84, 90, 92, 98, 102, 110, 112, 116, 119, 129, 132, 142, 155, 160, 162, 177, 186, 192, 195, 202, 279, 294, 301, 311, 329, 334, 334, 374, 374, 375, 391, 393, 395, 408, 412], "ζ = 1/2": [43, 47, 47, 58, 71, 77, 82, 84, 94, 106, 106, 106, 111, 112, 121, 127, 131, 134, 148, 155, 160, 162, 177, 179, 184, 187, 198, 288, 292, 300, 311, 325, 344, 344, 362, 365, 377, 384, 385, 387, 396, 411]}, "(ζ, ζ, 0)": {"ζ = 0": [0, 0, 0, 41, 41, 63, 71, 71, 84, 95, 96, 102, 102, 102, 118, 125, 125, 132, 138, 153, 160, 162, 178, 188, 195, 205, 207, 274, 288, 306, 308, 329, 332, 342, 362, 373, 373, 392, 400, 410, 412, 429], "ζ = 1/4*": [33, 44, 50, 51, 62, 67, 72, 80, 93, 95, 96, 97, 111, 114, 116, 119, 120, 135, 143, 151, 167, 168, 179, 188, 191, 196, 202, 277, 296, 297, 320, 336, 338, 339, 363, 372, 378, 386, 389, 396, 401, 410], "ζ = 1/2": [34, 34, 50, 55, 57, 57, 58, 74, 81, 86, 87, 87, 95, 95, 106, 120, 124, 141, 141, 144, 176, 184, 189, 189, 199, 206, 206, 279, 282, 296, 336, 347, 347, 356, 362, 362, 368, 368, 398, 398, 400, 410]}, "(0, 0, ζ)": {"ζ = 0": [0, 0, 0, 41, 41, 65, 71, 71, 84, 95, 95, 102, 102, 102, 118, 125, 125, 134, 138, 153, 160, 160, 178, 188, 195, 205, 207, 274, 274, 306, 306, 329, 332, 360, 362, 362, 373, 373, 400, 400, 429, 430], "ζ = 1/4*": [14, 14, 24, 40, 40, 61, 70, 70, 82, 95, 95, 103, 103, 104, 117, 124, 124, 130, 143, 153, 160, 160, 179, 187, 196, 205, 206, 274, 274, 306, 306, 330, 332, 360, 362, 362, 374, 374, 399, 399, 429, 429], "ζ = 1/2": [20, 20, 39, 39, 41, 52, 68, 68, 81, 95, 95, 104, 104, 106, 114, 124, 124, 128, 148, 151, 160, 160, 182, 185, 197, 205, 206, 274, 274, 306, 306, 330, 331, 360, 362, 362, 376, 376, 398, 398, 429, 429]}}, "density_of_states": {"bin_width_cm-1": 25, "percent_of_modes": [0, 7, 8, 12, 12, 7, 5, 10, 3, 0, 0, 6, 3, 7, 6, 9, 4, 0]}, "mean_frequency_cm-1": 201, "mean_frequency_by_element_cm-1": {"Ag": 79, "Al": 308, "Se": 149}, "debye_temperature_of_the_mean_frequency_K": 385, "widest_gap_cm-1": 67, "branch_groups": [{"branches": 27, "range_cm-1": [0, 207], "kinetic_energy_percent": {"Se": 78, "Ag": 11, "Al": 10}}, {"branches": 15, "range_cm-1": [274, 430], "kinetic_energy_percent": {"Al": 81, "Se": 19}}], "zero_point_energy_meV_per_atom": 37.3, "vibrational_free_energy_meV_per_atom": {"50 K": 37, "100 K": 32, "200 K": 13, "298 K": -16, "600 K": -146, "1000 K": -378}, "vibrational_entropy_J_per_K_mol_atoms": {"50 K": 4.5, "100 K": 11.9, "200 K": 24.0, "298 K": 32.6, "600 K": 49.1, "1000 K": 61.6}, "isochoric_heat_capacity_J_per_K_mol_atoms": {"50 K": 7.5, "100 K": 14.1, "200 K": 20.3, "298 K": 22.6, "600 K": 24.3, "1000 K": 24.7}, "isochoric_specific_heat_at_298_K_J_per_g_K": 0.361, "mean_on_site_force_constant_N_per_m": {"Ag": 57, "Al": 169, "Se": 137}, "rms_displacement_along_one_axis_at_298_K_Å": {"Ag": 0.161, "Al": 0.104, "Se": 0.107}, "rms_displacement_along_one_axis_at_0_K_Å": {"Ag": 0.053, "Al": 0.053, "Se": 0.044}, "rms_displacement_by_axis_at_298_K_Å": {"Ag": {"c": 0.144, "perpendicular to c": 0.169}, "Al": {"c": 0.11, "perpendicular to c": 0.102}, "Se": {"c": 0.106, "perpendicular to c": 0.107}}}, "structure": {"cell": {"a": 5.447, "c": 11.552}, "sites": [["Ag", "1a", 0, 0, 0], ["Al", "1b", 0.5, 0.5, 0.5], ["Al", "4m", 0, 0.5, 0.2562], ["Se", "4n", 0.2362, 0.2362, 0.3885], ["Se", "4n", 0.2689, 0.2689, 0.8611]], "relaxed_in": "r²SCAN+rVV10", "starting_structure": "a calculated one, made by putting other elements into a structure from the Materials Project or the Crystallography Open Database and relaxing it with the learned potential PET-OMat"}, "ground_state": {"method": "r²SCAN+rVV10", "program": "dft", "energy_above_hull_meV_per_atom": 14, "magnetic_order": "none"}, "notes_on_the_results": {"notes": ["The zone's boundary is listed only where a wave doubles the cell. The softest mode there has 66% of its kinetic energy on Se, 20% on Ag and 14% on Al, and moves the atoms mostly perpendicular to c. Ag moves furthest."]}, "run_times": {"this_property": ["r²SCAN+rVV10 single point (14 atoms, 64 k-points): 22 s on 4 vCPUs (AMD EPYC).", "r²SCAN+rVV10 single point, 57 runs: from 11 s (14 atoms, 64 k-points) to 44 s (28 atoms, 32 k-points) on 16 vCPUs, summing to 21 min.", "r²SCAN DFPT permittivity and Born charges with their ground state (14 atoms, 75 k-points, further k-points of its own for the field's response): 28 s on 16 vCPUs (AMD EPYC).", "phonopy, phonon spectrum and thermal properties from given force constants (14 atoms): 3 s on 4 vCPUs (AMD EPYC).", "phonopy, phonon density of states from given force constants (14 atoms): 2 s on 4 vCPUs (AMD EPYC).", "phonopy, phonon dispersion from given force constants (14 atoms): 2 s on 4 vCPUs (AMD EPYC).", "Together these used 5.8 vCPU-hours."]}}